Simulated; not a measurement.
{"material": "Y2Ni2Ga", "space_group": "Immm (71)", "method": "Plane-wave PAW DFT in our DFT code, on a perfect, fully ordered crystal, which may really be disordered, or stable only at another pressure or temperature. The main method, r²SCAN, relaxed it at 0 K within its space group, and searched its primitive cell for a lower electronic or magnetic state. Its Fermi surface is in r²SCAN, PBEsol, LAK (the meta-GGA of Lebeda, Aschebrock and Kümmel), HSE06 and r²SCAN with spin–orbit coupling, all from that structure and any moments, with no further search. Spin–orbit coupling is left out unless it's named. The interpolated bands were cut into sheets at a row of energies, for a thermal mean at 295 K, and Chambers's formula was summed over the electrons' semiclassical orbits on them, without magnetic breakdown. Except in any section on phonons, the scattering isn't calculated. Every state is assumed to have either the same mean free path λ or the same relaxation time, whose size then cancels from the weak-field Hall coefficient. In r²SCAN with spin–orbit coupling the sheets are the program's coarser ones, since the run with the usual ones failed. The Hall tensors for assumed scattering in r²SCAN with spin–orbit coupling, at 295 K, and any bands' parts of them, come instead from further runs, in which our own code summed the weak-field limit of Chambers's formula over the sheets' triangles, with no orbits. Those sheets were cut at the usual accuracy, though in r²SCAN with spin–orbit coupling without the program's optional refinement.", "definitions": "The Hall tensor R is that of E = (R B) × J, and is negative for electrons. Its mean is a third of its trace. The Hall density is 1/|eR|, from that mean, and counts the carriers only for a single round pocket. ρλ is the resistivity times an equal path, and its mean is that of the mean conductivity. The Hall mobility is the size of the mean R over the mean resistivity, so in an anisotropic metal it mixes directions. It's left out where the anisotropy is extreme, or puts it above the mobility for every choice of axes. The ballistic conductance is per area of the named plane. x lies along a, y in the plane of a and b, and z at right angles to both.", "tests": "Our tests, as shares of a Hall tensor's largest component (or of 0.5e-10 m³/C, if that is more), for assumed scattering: in the main method, finer meshes and sheets moved about 4,000 metals' tensors at 0 K by a median 0.3%, about one in 100 by over 10%, and the worst by 56%. Our own sum over the triangles stands in for the orbits where the usual sheets failed, where ρλ differs over tenfold between directions, or where the tensors at 0 and 295 K lie very far apart. In PBEsol, VASP with BoltzTraP2 repeated 131 cells of up to 8 atoms within a median 2.5% for equal paths and 5% for equal times, though a tenth were over about 20% off, and the worst 73%. The finer settings moved the mean transverse magnetoresistance at 100 T nm by a median 0.3% of itself and up to 20%, where it's over 0.001%. HSE06's k-mesh is twice as coarse as the others', and neither it nor the phonons' meshes were tested.", "lab_check": "Our Hall coefficients missed their lab check, which was fixed beforehand for equal paths. In 15 nonmagnetic compounds at room temperature, two of them silicides and none an aluminide, the main method's differed from the measured ones by a median 59%, with one sign wrong, and 5 of 14 elements' signs were wrong too. For equal times the compounds' differed by 57%, with no sign wrong. With the phonons' own scattering they differed by 39%, with no sign wrong, in the 14 that gave a value. Most of the measurements are of films or were read off figures, and three doubtful ones were left out. Other studies of three of our worst misses, which we looked for only afterwards, differ from those used by up to tenfold and lie nearer to ours, so these figures may overstate our errors up to twofold.", "doubts": ["Some of these results are doubtful; see the notes after them."], "with_the_phonons'_scattering": "Its phonons weren't calculated, so its stability is unchecked too.", "Hall_coefficient_at_295_K_for_assumed_scattering_1e-10_m3_C": {"r²SCAN": {"equal_mean_free_paths": {"field along a": 0.188, "field along b": 3.47, "field along c": 4.66, "mean": 2.77}, "equal_relaxation_times": {"field along a": -0.648, "field along b": 3.81, "field along c": 3.74, "mean": 2.3}}, "PBEsol": {"equal_mean_free_paths": {"field along a": 0.854, "field along b": 3.73, "field along c": 3.57, "mean": 2.72}, "equal_relaxation_times": {"field along a": 0.344, "field along b": 4.07, "field along c": 3.33, "mean": 2.58}}, "LAK": {"equal_mean_free_paths": {"field along a": -0.54, "field along b": 3.24, "field along c": 4.96, "mean": 2.55}, "equal_relaxation_times": {"field along a": -1.48, "field along b": 3.71, "field along c": 3.78, "mean": 2.0}}, "HSE06": {"equal_mean_free_paths": {"field along a": -2.98, "field along b": 3.56, "field along c": 4.35, "mean": 1.64}, "equal_relaxation_times": {"field along a": -4.04, "field along b": 3.91, "field along c": 3.43, "mean": 1.1}}, "r²SCAN with spin–orbit coupling": {"equal_mean_free_paths": {"field along a": 0.201, "field along b": 3.51, "field along c": 4.71, "mean": 2.81}, "equal_relaxation_times": {"field along a": -0.715, "field along b": 3.8, "field along c": 3.73, "mean": 2.27}}}, "its_mean_for_equal_paths": {"sign": "All 5 methods with a value have it positive, though they share that assumption.", "range_across_methods_1e-10_m3_C": 1.17, "as_percent_of_their_mean_size": 47.0}, "from_that_mean": {"r²SCAN": {"sign": "as of holes", "Hall_density_1e22_per_cm3": 2.25, "Hall_density_per_atom": 0.413, "Hall_mobility_for_each_nm_of_path_cm2_V_s": 1.9}, "PBEsol": {"sign": "as of holes", "Hall_density_1e22_per_cm3": 2.3, "Hall_density_per_atom": 0.422, "Hall_mobility_for_each_nm_of_path_cm2_V_s": 1.9}, "LAK": {"sign": "as of holes", "Hall_density_1e22_per_cm3": 2.44, "Hall_density_per_atom": 0.449, "Hall_mobility_for_each_nm_of_path_cm2_V_s": 1.72}, "HSE06": {"sign": "as of holes", "Hall_density_1e22_per_cm3": 3.8, "Hall_density_per_atom": 0.698, "Hall_mobility_for_each_nm_of_path_cm2_V_s": 1.05}, "r²SCAN with spin–orbit coupling": {"sign": "as of holes", "Hall_density_1e22_per_cm3": 2.23, "Hall_density_per_atom": 0.409, "Hall_mobility_for_each_nm_of_path_cm2_V_s": 1.92}}, "by_band_in_r²SCAN_for_equal_paths": {"about": "The bands near the Fermi level, upwards in energy, but for those with next to no part. Two that a screw axis sticks together on a face of the zone count as one.", "bands": [{"percent_of_the_conductivity": 21.3, "part_of_the_mean_Hall_coefficient_1e-10_m3_C": 1.39}, {"percent_of_the_conductivity": 77.0, "part_of_the_mean_Hall_coefficient_1e-10_m3_C": 2.24}, {"percent_of_the_conductivity": 1.7, "part_of_the_mean_Hall_coefficient_1e-10_m3_C": -0.85}]}, "magnetoresistance": {"about": "The rise of the resistivity in a field, in % and to no finer than 0.001, for equal paths. It depends only on the field times the path. A mean is over fields and currents along x, y and z. These values have no lab check.", "transverse_mean": {"r²SCAN": {"100 T nm": 1.6, "1000 T nm": 35.0}, "PBEsol": {"100 T nm": 1.5, "1000 T nm": 37.0}, "LAK": {"100 T nm": 1.5, "1000 T nm": 34.0}, "HSE06": {"100 T nm": 1.7, "1000 T nm": 37.0}, "r²SCAN with spin–orbit coupling": {"100 T nm": 1.5, "1000 T nm": 35.0}}, "longitudinal_mean": {"r²SCAN": {"100 T nm": 0.94, "1000 T nm": 19.0}, "PBEsol": {"100 T nm": 0.89, "1000 T nm": 20.0}, "LAK": {"100 T nm": 0.93, "1000 T nm": 18.0}, "HSE06": {"100 T nm": 0.8, "1000 T nm": 16.0}, "r²SCAN with spin–orbit coupling": {"100 T nm": 0.88, "1000 T nm": 19.0}}, "in_r²SCAN_at_100_T_nm": {"field along x": {"current along x": 0.67, "current along y": 2.2, "current along z": 1.2}, "field along y": {"current along x": 1.4, "current along y": 1.4, "current along z": 1.5}, "field along z": {"current along x": 0.81, "current along y": 2.2, "current along z": 0.7}}}, "Fermi_surface": {"r²SCAN": {"rho_lambda_1e-16_ohm_m2": {"along a": 10.5, "along b": 26.7, "along c": 13.7, "mean": 14.6}, "mean_speed_1e5_m_s": 4.62, "ballistic_conductance_1e15_S_m2": {"(001)": 0.506, "(100)": 0.598, "(010)": 0.339, "(110)": 0.542, "(101)": 0.616, "(011)": 0.399, "(111)": 0.55}}, "PBEsol": {"rho_lambda_1e-16_ohm_m2": {"along a": 10.7, "along b": 24.1, "along c": 13.4, "mean": 14.3}, "mean_speed_1e5_m_s": 4.28, "ballistic_conductance_1e15_S_m2": {"(001)": 0.518, "(100)": 0.591, "(010)": 0.362, "(110)": 0.545, "(101)": 0.612, "(011)": 0.421, "(111)": 0.557}}, "LAK": {"rho_lambda_1e-16_ohm_m2": {"along a": 10.5, "along b": 29.3, "along c": 13.8, "mean": 14.8}, "mean_speed_1e5_m_s": 4.73, "ballistic_conductance_1e15_S_m2": {"(001)": 0.499, "(100)": 0.594, "(010)": 0.322, "(110)": 0.535, "(101)": 0.613, "(011)": 0.382, "(111)": 0.542}}, "HSE06": {"rho_lambda_1e-16_ohm_m2": {"along a": 10.8, "along b": 32.5, "along c": 14.4, "mean": 15.6}, "mean_speed_1e5_m_s": 5.93, "ballistic_conductance_1e15_S_m2": {"(001)": 0.472, "(100)": 0.566, "(010)": 0.291, "(110)": 0.509, "(101)": 0.588, "(011)": 0.357, "(111)": 0.519}}, "r²SCAN with spin–orbit coupling": {"rho_lambda_1e-16_ohm_m2": {"along a": 10.5, "along b": 26.9, "along c": 13.7, "mean": 14.6}, "mean_speed_1e5_m_s": 4.58, "ballistic_conductance_1e15_S_m2": {"(001)": 0.505, "(100)": 0.596, "(010)": 0.337, "(110)": 0.541, "(101)": 0.614, "(011)": 0.398, "(111)": 0.548}}}, "at_0_K": {"Hall_coefficient_1e-10_m3_C": {"r²SCAN": {"equal_mean_free_paths": {"field along a": 1.1, "field along b": 3.8, "field along c": 4.43, "mean": 3.11}, "equal_relaxation_times": {"field along a": -0.162, "field along b": 3.98, "field along c": 3.73, "mean": 2.52}}}, "largest_change_of_a_component_with_finer_meshes_and_sheets_in_r²SCAN": {"equal_mean_free_paths": {"1e-10_m3_C": 0.007, "percent_of_the_largest_component": 0.2}, "equal_relaxation_times": {"1e-10_m3_C": 0.006, "percent_of_the_largest_component": 0.2}}}, "copper_calculated_likewise": {"Hall_coefficient_at_295_K_1e-10_m3_C": {"with_the_phonons'_scattering": {"r²SCAN": -0.399, "PBEsol": -0.389, "RPBE": -0.477}, "equal_mean_free_paths": {"r²SCAN": -0.357, "PBEsol": -0.358, "LAK": -0.35, "HSE06": -0.375}, "equal_relaxation_times": {"r²SCAN": -0.452, "PBEsol": -0.453, "LAK": -0.444, "HSE06": -0.472}}, "transverse_magnetoresistance_at_100_T_nm_percent": {"r²SCAN": 0.027, "PBEsol": 0.027, "LAK": 0.027, "HSE06": 0.028}}, "structure_in_r²SCAN": {"conventional_cell": {"lengths_A": [4.1722, 5.3253, 8.2636], "angles_deg": [90.0, 90.0, 90.0]}, "primitive_vectors_A": [[-2.0861, 2.6627, 4.1318], [2.0861, -2.6627, 4.1318], [2.0861, 2.6627, -4.1318]], "fractional_sites": [["Y", 0.2986, 0.2986, 0.0], ["Y", 0.7014, 0.7014, 0.0], ["Ni", 0.2668, 0.0, 0.2668], ["Ni", 0.7332, 0.0, 0.7332], ["Ga", 0.0, 0.5, 0.5]]}, "notes_on_the_results": {"doubts": ["For a field along at least one axis, the Hall coefficient's sign depends on the scattering.", "In r²SCAN its ρλ differs 2.5-fold between directions, so a polycrystal's Hall coefficient can lie far from this mean."]}, "run_times": ["r²SCAN relaxation of the crystal, with a search for lower electronic states, in our DFT code (5 atoms): 886 s on 32 vCPUs (AMD EPYC 9755).", "r²SCAN Fermi sheets at 295 K, with their orbits in a magnetic field, in our DFT code (5 atoms): 257 s on 16 vCPUs (Intel Xeon).", "r²SCAN Fermi sheets at 0 K, with their orbits in a magnetic field, in our DFT code, 2 runs (5 atoms): 39 to 92 s each on 16 vCPUs (Intel Xeon).", "PBEsol Fermi sheets at 295 K, with their orbits in a magnetic field, in our DFT code (5 atoms): 366 s on 16 vCPUs (Intel Xeon).", "LAK Fermi sheets at 295 K, with their orbits in a magnetic field, in our DFT code (5 atoms): 197 s on 16 vCPUs (AMD EPYC).", "HSE06 Fermi sheets at 295 K, with their orbits in a magnetic field, in our DFT code (5 atoms): 510 s on 16 vCPUs (Intel Xeon).", "r²SCAN with spin–orbit coupling Fermi sheets at 295 K, with their orbits in a magnetic field, in our DFT code, in which at least one calculation stopped for want of memory: 326 s on 16 vCPUs (Intel Xeon).", "r²SCAN with spin–orbit coupling Fermi sheets at 295 K, with their orbits in a magnetic field, in our DFT code (5 atoms): 200 s on 16 vCPUs (Intel Xeon).", "r²SCAN with spin–orbit coupling Fermi sheets at 295 K, for the sum over their triangles, in our DFT code (5 atoms): 189 s on 16 vCPUs (Intel Xeon)."]}